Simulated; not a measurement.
{"formula": "La4IrTeS2", "space_group": "P2/m", "property": "Mössbauer parameters", "of": {"nucleus": "193Ir"}, "method": {"name": "r²SCAN+rVV10", "program": "our DFT code", "known_error": "These runs use's own PAW data, which differ from the ground state's."}, "notes": ["Spin–orbit coupling is left out, which can move the gradients at and beside Ir and Te. In our tests it moved some heavy elements' by next to nothing, and Bi's in Bi₂Se₃ by over half."], "structure": {"cell": {"a": 7.436, "b": 4.213, "c": 7.629, "beta": 109.93}, "sites": [["La", "2m", 0.2747, 0, 0.7658], ["La", "2n", 0.2328, 0.5, 0.2179], ["Ir", "1a", 0, 0, 0], ["Te", "1f", 0, 0.5, 0.5], ["S", "1e", 0.5, 0.5, 0], ["S", "1g", 0.5, 0, 0.5]], "relaxed_in": "r²SCAN+rVV10", "starting_structure": "a calculated one from the Alexandria database"}, "values": {"sites": {"Ir": {"isomer_shift_mm_per_s": 3.45, "quadrupole_splitting_mm_per_s": -6.97, "Vzz_1e21_V_per_m2": -44.9, "asymmetry": 0.19, "Vzz_axis": "towards a neighbouring La"}}}, "ground_state": {"method": "r²SCAN+rVV10", "program": "our DFT code", "energy_above_hull_meV_per_atom": 86, "magnetic_order": "none"}, "repeats": [{"of": "a Mössbauer calculation", "report": ["Mössbauer parameters of ¹⁹³Ir, by VASP in r²SCAN+rVV10, for the crystal at rest and without moments. Every atom is held where it was in our DFT code's calculation of the quadrupole splitting.", "Ir: quadrupole splitting −7.53 mm/s, from Vzz = −48.6 towards a neighbouring La and η = 0.18.", "Vzz is in 10²¹ V/m², and the splitting is for Q = +751 mb.", "Spin–orbit coupling is left out, which can move the gradients at and beside Ir and Te.", "By ABINIT in r²SCAN, with every atom held where it was in our DFT code's calculation, the isomer shift of ¹⁹³Ir is +3.24 mm/s at Ir. ABINIT freezes the core electrons, so it has a straight-line calibration of its own, which misses 7 measured sites by 0.18 mm/s on average.", "ABINIT's shift is for our DFT code's structure, and comes from a line of its own, fitted to nearly the same measured crystals. It leaves out the dispersion correction. The number of sites follows from the structure, which the repeat holds, so it isn't checked.", "In our repeats of about 150 crystals, VASP's gradients of over 10²¹ V/m² at Os to Hg differed in size from those of our DFT code by a median 19%, and were the larger four times in five."]}], "notes_on_the_results": {"notes": ["The parameters are for atoms at rest. Velocities are for the γ ray of 73 keV. The splitting has the sign of eQVzz, for the ground level's tabulated quadrupole moment Q of +751 mb (Stone, IAEA, INDC(NDS)-0833, 2021).", "By Löwdin's projections in our DFT code, Ir's d orbitals hold 8.13 electrons, and dxy + dx²−y² − (dxz + dyz)/2 − dz² is +0.01, with z along the axis of Vzz. These counts move charge from anions to cations, so they compare only between sites with like neighbours, and to about 0.03 electron. A positive imbalance makes Vzz more positive, but uneven p orbitals, which aren't counted, often outweigh it.", "The isomer shift is against Ir metal, from the density at the nucleus by a straight line that is fitted to the measured shifts of 7 sites. So few sites make the known error itself unsure, and five of them are complex ions, which we calculated in salts of our own choice."]}, "run_times": {"this_property": ["Our DFT code, r²SCAN+rVV10 single point with electric field gradients (8 atoms, 1,760 k-points): 67 s on 16 vCPUs (Intel Xeon).", "Our DFT code, r²SCAN+rVV10 single point with electric field gradients on a coarser k-mesh as a check (8 atoms, 864 k-points): 2.5 min on 4 vCPUs (Intel Xeon).", "Our DFT code, r²SCAN+rVV10 single point (8 atoms, 384 k-points): 16 s on 16 vCPUs (AMD EPYC).", "Together these used 32 vCPU-minutes."]}}